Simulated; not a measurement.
{"formula": "Ba3Mn2ScO9", "space_group": "P6_3/mmc", "property": "magnetic ground state among collinear orders", "method": {"name": "r²SCAN+U (U = 1.7 eV on Mn)", "program": "dft", "known_error": "On oxides and halides with a U in our tests, it told rightly whether a magnet has a net moment or is an antiferromagnet in 158 of 184, missed measured ordered moments by 0.3 μB on average, and gave an order to 10 of 11 that really have none. Its competing phases and elements may have used one too. Put on one zero, their energies agreed within 0.13 meV per atom in nine of ten, but about one magnetic run in fifty ended in another state."}, "notes": ["The moments are spins alone, and a site's is that within a sphere whose radius is about 0.4 of its atom's shortest bond.", "A label such as O1 counts that element's sites, in the structure's order.", "Moments that are too large can reverse the polarisation's sign, as they do in iron."], "caution": "Some of these results are doubtful; see the notes after them.", "values": {"magnetic_order": "ferromagnetic", "kind_of_order_is_decided_in_this_method": true, "net_moment_μB_per_formula_unit": 7.0, "magnetisation_T": 0.41, "site_moments_μB": {"Mn": 2.52, "O1": 0.08, "O2": 0.14}, "spin_polarisation_at_fermi_level_percent": -70, "list_of_orders": [{"order": "parallel spins", "energy_meV_per_magnetic_atom": 0}, {"order": "spins opposed in none of the Mn–Mn pairs at 2.58 Å and 1/3 at 5.51 Å", "energy_meV_per_magnetic_atom": 6.9}, {"order": "spins opposed in all of the Mn–Mn pairs at 2.58 Å and 1/3 at 5.51 Å", "energy_meV_per_magnetic_atom": 10.3}, {"order": "spins opposed in none of the Mn–Mn pairs at 2.58 Å and 2/3 at 5.51 Å", "energy_meV_per_magnetic_atom": 11.1}]}, "structure": {"cell": {"a": 5.737, "c": 13.977}, "sites": [["Ba", "2b", 0, 0, 0.25], ["Ba", "4f", "1/3", "2/3", 0.0921], ["Mn", "4f", "1/3", "2/3", 0.6575], ["Sc", "2a", 0, 0, 0], ["O", "6h", 0.5218, 0.0436, 0.25], ["O", "12k", 0.1738, 0.3476, 0.5853]], "relaxed_in": "r²SCAN+U (U = 1.7 eV on Mn)", "starting_structure": "a guess, made by putting other elements into another crystal's structure, and relaxing or resizing it with learned potentials"}, "ground_state": {"method": "r²SCAN+U", "program": "dft", "energy_above_hull_meV_per_atom": 4}, "notes_on_the_results": {"notes": ["By their coarse meshes of k-points, the list's energies can be several meV off.", "The polarisation is averaged over about 0.1 eV, and is negative since it favours the minority spin.", "This is the lowest state found from 20 collinear starts. The list's distances and energies, per Mn, are from rougher runs with fewer k-points, on the structure relaxed from parallel spins. With the two compared states relaxed and with the full k-points, the best other state lies 4.5 meV per Mn higher. The list leaves out further states, from +12.7 up.", "The electrons with a U may settle in several states, and this is the lowest that a search found in this cell.", "The ground state's Fermi level lies about 0.4 eV below a gap of about 2.6 eV, with 2 holes between them for every 30 atoms. The majority spin has a gap of 2.97 eV, with the Fermi level within 0.05 eV of its lower edge.", "The crystal comes out as a metal with its U, which suits insulators: a U favours moments, and an order of charges or orbitals that would open a gap can be missed."]}}